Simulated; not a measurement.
{"formula": "C12H12ClN3O5", "space_group": "P-1", "property": "relaxed structure and formation energy", "method": {"name": "r²SCAN+rVV10", "program": "dft", "known_error": "On molecular and organic crystals with hydrogen in our tests, none with a Hubbard U, it put 14 formation energies 0.1 eV per atom below their measured enthalpies, and made volumes 5% too small, on average. Its competing phases and elements may have used any of our builds. Put on one zero, their energies agreed within 0.13 meV per atom in nine of ten, but about one magnetic run in fifty ended in another state."}, "notes": ["The hull is built from a list of measured and predicted phases of these elements, in the same method. Most of those were relaxed by a learned potential and then loosely by DFT, which in a few left the potential's cell as it was.", "The formation energy leaves out zero-point energy, which matters with so much hydrogen, and in our tests those of compounds rich in N–H bonds lay 0.06 to 0.19 eV per atom below their measured enthalpies.", "The cohesive energy is relative to free atoms, and not to free molecules.", "An organic compound can lie far above the hull and still keep, since its bonds change only over high barriers.", "The groups are judged by their atoms' distances, and leave out bonds to metals.", "A label such as C1 counts that element's sites, in the structure's order.", "The formation energy is relative to graphite, H₂ molecules, O₂ molecules, N₂ molecules and Cl₂ molecules.", "Our list of phases has no other structure of this formula, so none was compared.", "In a crystal of molecules, the gap in r²SCAN+rVV10 was typically 35 to 45% narrower than by G₀W₀ in our tests."], "structure": {"cell": {"a": 8.903, "b": 9.331, "c": 9.528, "alpha": 63.25, "beta": 66.69, "gamma": 86.06}, "sites": [["C", "2i", 0.0259, 0.0325, 0.2626], ["C", "2i", 0.0389, 0.8262, 0.8054], ["C", "2i", 0.0427, 0.5021, 0.3128], ["C", "2i", 0.0711, 0.0947, 0.5771], ["C", "2i", 0.1355, 0.4826, 0.6306], ["C", "2i", 0.1761, 0.6383, 0.1787], ["C", "2i", 0.2005, 0.8149, 0.71], ["C", "2i", 0.2327, 0.0809, 0.4816], ["C", "2i", 0.297, 0.9398, 0.5486], ["C", "2i", 0.3453, 0.323, 0.6767], ["C", "2i", 0.3553, 0.1483, 0.7824], ["C", "2i", 0.349, 0.5888, 0.133], ["H", "2i", 0.0326, 0.2727, 0.0693], ["H", "2i", 0.1217, 0.7597, 0.4353], ["H", "2i", 0.1499, 0.0178, 0.1906], ["H", "2i", 0.3066, 0.0691, 0.7499], ["H", "2i", 0.2866, 0.1093, 0.9194], ["H", "2i", 0.3053, 0.1796, 0.3569], ["H", "2i", 0.359, 0.501, 0.0847], ["H", "2i", 0.3782, 0.5346, 0.2452], ["H", "2i", 0.406, 0.3619, 0.5387], ["H", "2i", 0.3966, 0.4039, 0.7057], ["H", "2i", 0.4205, 0.9241, 0.4773], ["H", "2i", 0.484, 0.1328, 0.76], ["O", "2i", 0.1519, 0.7781, 0.1138], ["O", "2i", 0.1702, 0.3402, 0.7219], ["O", "2i", 0.1821, 0.5516, 0.9105], ["O", "2i", 0.2407, 0.5964, 0.5093], ["O", "2i", 0.4215, 0.6714, 0.7037], ["N", "2i", 0.0026, 0.235, 0.5121], ["N", "2i", 0.0982, 0.3655, 0.3823], ["N", "2i", 0.2727, 0.67, 0.7792], ["Cl", "2i", 0.5005, 0.7597, 0.9721]], "relaxed_in": "r²SCAN+rVV10", "before_relaxation": {"source": "a measured one from the Crystallography Open Database", "space_group": "P-1", "cell": {"a": 9.013, "b": 9.416, "c": 9.893, "alpha": 62.46, "beta": 66.52, "gamma": 86.44}, "sites": [["C", "2i", 0.0221, 0.0347, 0.2643], ["C", "2i", 0.0419, 0.8259, 0.8027], ["C", "2i", 0.0472, 0.4988, 0.3157], ["C", "2i", 0.0727, 0.0918, 0.5767], ["C", "2i", 0.1289, 0.4857, 0.6279], ["C", "2i", 0.1809, 0.6366, 0.182], ["C", "2i", 0.1993, 0.8155, 0.7094], ["C", "2i", 0.2304, 0.0784, 0.484], ["C", "2i", 0.294, 0.9389, 0.5503], ["C", "2i", 0.333, 0.3236, 0.6711], ["C", "2i", 0.3391, 0.1533, 0.786], ["C", "2i", 0.3506, 0.5896, 0.1318], ["H", "2i", 0.014, 0.254, 0.09], ["H", "2i", 0.089, 0.766, 0.447], ["H", "2i", 0.124, 0.021, 0.206], ["H", "2i", 0.281, 0.077, 0.78], ["H", "2i", 0.285, 0.135, 0.9], ["H", "2i", 0.289, 0.161, 0.378], ["H", "2i", 0.353, 0.515, 0.09], ["H", "2i", 0.38, 0.551, 0.222], ["H", "2i", 0.381, 0.343, 0.554], ["H", "2i", 0.386, 0.401, 0.681], ["H", "2i", 0.393, 0.927, 0.495], ["H", "2i", 0.453, 0.139, 0.76], ["O", "2i", 0.158, 0.7753, 0.1223], ["O", "2i", 0.161, 0.3448, 0.721], ["O", "2i", 0.1834, 0.5558, 0.9126], ["O", "2i", 0.2338, 0.597, 0.5056], ["O", "2i", 0.4158, 0.6703, 0.7006], ["N", "2i", 0.0043, 0.2313, 0.5127], ["N", "2i", 0.1016, 0.3636, 0.3831], ["N", "2i", 0.2713, 0.6706, 0.7787], ["Cl", "2i", 0.499, 0.7603, 0.9661]]}}, "values": {"formation_energy_eV_per_atom": -0.22, "energy_above_hull_meV_per_atom": 390, "cohesive_energy_eV_per_atom": 4.78, "band_gap_eV": 2.11, "gap_is_direct": false, "least_direct_gap_eV": 2.13, "density_g_per_cm3": 1.62, "volume_Å3_per_atom": 9.75, "magnetic_order": "none", "covalent_groups_of_non_metals_per_formula_unit": {"C12H12ClN3O5": 1}, "dimensions_of_bonding": 0, "is_polar": false, "nearest_neighbours_Å": {"H–N": 1.03, "C–H": 1.08, "C–O": 1.21, "O–N": 1.23, "N–N": 1.3, "C–N": 1.31, "C–Cl": 1.78}, "neighbours": {"C1, C2, C8 and C9": "1 H at 1.08 Å and 2 C at 1.38 to 1.40 Å (C–C–C 118 to 120°)", "C3, C4 and C7": "1 N at 1.31 to 1.45 Å and 2 C at 1.39 to 1.48 Å", "C5": "2 O at 1.23 and 1.32 Å (124° apart) and 1 C at 1.48 Å", "C6": "1 O at 1.21 Å and 2 C at 1.48 and 1.53 Å", "C10": "2 H at 1.09 Å (109° apart), 1 O at 1.46 Å and 1 C at 1.50 Å (O–C–C 107°)", "C11": "3 H at 1.09 Å and 1 C at 1.50 Å", "C12": "2 H at 1.09 Å (108° apart), 1 C at 1.53 Å and 1 Cl at 1.78 Å (C–C–Cl 111°)", "H1, H3, H4, H5, H6, H7, H8, H9, H10, H11 and H12": "1 C at 1.08 to 1.09 Å", "H2": "1 N at 1.03 Å, facing 1 O at 1.83 Å (N–H···O 130°)", "O1 and O4": "1 C at 1.21 to 1.23 Å", "O2": "2 C at 1.32 and 1.46 Å (116° apart)", "O3 and O5": "1 N at 1.23 Å", "N1": "1 H at 1.03 Å, 1 N at 1.30 Å and 1 C at 1.39 Å (N–N–C 119°)", "N2": "1 N at 1.30 Å and 1 C at 1.31 Å (N–N–C 123°)", "N3": "2 O at 1.23 Å (123° apart) and 1 C at 1.45 Å", "Cl": "1 C at 1.78 Å"}, "lowest_mixture_of_other_formulas": [{"formula": "NH4HCO3", "space_group": "Pccn", "share_of_atoms": 0.455, "formation_energy_eV_per_atom": -0.965, "structure_is_from": "the Materials Project"}, {"formula": "C", "share_of_atoms": 0.303}, {"formula": "NH4Cl", "space_group": "P-43m", "share_of_atoms": 0.182, "formation_energy_eV_per_atom": -0.706, "structure_is_from": "the Materials Project"}, {"formula": "C3H3O3N3", "space_group": "C2/c", "share_of_atoms": 0.061, "formation_energy_eV_per_atom": -0.711, "structure_is_from": "the Materials Project"}], "energy_above_that_mixture_meV_per_atom": 390}, "measured": ["Measured at an unlisted temperature: a = 9.013 Å, b = 9.416 Å, c = 9.893 Å, α = 62.46°, β = 66.52° and γ = 86.44° (Acta Crystallographica E, 2005; COD 2206290). The relaxed volume is 4.7% smaller. In the measured cell, the relaxed fractional coordinates put every atom but H within 0.15 Å of its measured place, and every H within 0.34 Å. A measured place of H is often rough, above all where it was found with X-rays, which hardly see H and put it too near the atom that it is bonded to."], "notes_on_the_results": {"notes": ["DFT reaches this structure both by itself and after a learned potential has taken the relaxation's first steps. No distortion of lower symmetry was looked for, except any that an order of spins or orbitals brings, so the crystal may be unstable against one.", "The strongest bonds, judged by their lengths, form separate C₁₂H₁₂O₅N₃Cl groups, and the shortest contact between those is H–H at 2.13 Å. Between atoms other than H it is C–O at 2.99 Å.", "No moments survive from a start with parallel spins.", "The band gap is indirect, from the zone-boundary point k = (0, 0.5, 0.5) to Γ. The least direct gap lies at Γ. Here k is in the reciprocal axes of the conventional cell."]}, "run_times": {"relaxation_and_ground_state": ["The learned potential PET-MAD, first guess at the structure, which DFT may not use (66 atoms): 50 s on 4 vCPUs (AMD EPYC).", "r²SCAN+rVV10 single point, 2 runs (66 atoms, 18 k-points, spin-polarised): 16 to 18 s each on 16 vCPUs (AMD EPYC).", "r²SCAN+rVV10 relaxation, 5 runs (66 atoms): from 12 s (12 k-points, 6 steps) to 64 s (12 k-points, 12 steps) on 16 vCPUs, summing to 2.8 min.", "r²SCAN+rVV10 single point with band energies, 2 runs (66 atoms, 18 k-points): 27 s (bands at 29 k-points) and 29 s (bands at 96 k-points) on 16 vCPUs.", "Together these used 72 vCPU-minutes."]}}